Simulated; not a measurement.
{"formula": "Sr2Co2CP2", "space_group": "C2/m", "property": "Bader charges", "method": {"name": "r²SCAN, with Bader's analysis of the density", "program": "our DFT code", "known_error": "In our tests on over 100 crystals, our DFT code's and VASP's mean charges of an element differed by 0.01 e in the median, and by about 0.3 e at most, in perchlorates, where our DFT code's match a calculation with all the electrons."}, "notes": ["A Bader charge is not an oxidation state: in a salt it's usually smaller, and in an alloy it also counts how the atoms share the space.", "Our own script averages the atoms' charges, and gives any maximum of the density on a bond between two like atoms of a non-metal or metalloid to those atoms.", "Electrons between the atoms, as in an electride, count as an atom's unless the density has a maximum there.", "The remaining notes are on the crystal's structure and ground state.", "r²SCAN puts the magnetic metals Cr, Fe and Co too low in energy beside many of their compounds, so one that has been made can seem unstable, most of all where that element is among its competing phases.", "r²SCAN can give a metal moments that are too large, or that the real one lacks, and can choose the wrong order."], "caution": "The crystal's structure or ground state is in some doubt; see the notes after the results.", "structure": {"cell": {"a": 10.843, "b": 3.873, "c": 7.032, "beta": 124.28}, "sites": [["Sr", "4i", 0.4416, 0, 0.6813], ["Co", "4i", 0.1811, 0, 0.0666], ["C", "2a", 0, 0, 0], ["P", "4i", 0.1988, 0, 0.7627]], "relaxed_in": "r²SCAN", "starting_structure": "a calculated one from the Alexandria database"}, "values": {"mean_charges_e": {"Sr": 1.39, "Co": 0.22, "C": -1.07, "P": -1.07}, "mean_basin_volumes_Å3": {"Sr": 17.8, "Co": 12.5, "C": 13.9, "P": 23.8}}, "ground_state": {"method": "r²SCAN", "program": "our DFT code", "energy_above_hull_meV_per_atom": 136, "magnetic_order": "antiferromagnetic"}, "notes_on_the_results": {"notes": ["The remaining notes are on the crystal's structure and ground state.", "In its magnetic order, a distortion strains the crystal by up to 0.3% and shifts atoms by up to 0.01 Å, which is averaged out in the structure that is given."]}, "run_times": {"this_property": ["Our DFT code, r²SCAN single point with Bader charges (14 atoms, 576 k-points, spin-polarised): 66 s on 16 vCPUs (AMD EPYC)."]}}